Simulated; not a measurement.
{"formula": "TiV2Au", "space_group": "Ama2", "property": "plasma frequency and Fermi velocity", "method": {"name": "r²SCAN", "program": "The DFT code and BoltzTraP2 26.3.1", "known_error": "In our tests on 28 metals, its plasma frequencies missed the measured ones by 13% in the median and were mostly too high, most of all in the magnets Fe and FeSn, at 1.7 and 2.6 times the measured."}, "notes": ["BoltzTraP2 interpolated the bands from 2198 irreducible k-points. The sums over the Fermi surface are at 300 K, without spin–orbit coupling, averaged over magnetic domains. The plasma frequency is Drude's, unscreened. All electrons are taken to have one mean free path λ, which isn't calculated. Correlations that make electrons heavier are left out.", "These are the figures of the magnetic order that is given, and can change much with that order.", "The remaining notes are on the crystal's structure and ground state.", "r²SCAN can give a metal moments that are too large, or that the real one lacks, and can choose the wrong order."], "caution": "The crystal's structure or ground state is in some doubt; see the notes after the results.", "values": {"plasma_frequency_eV": 2.31, "rms_fermi_velocity_1e5_m_per_s": 1.97, "resistivity_times_mean_free_path_1e-16_ohm_m2": 19.7, "lowest_plasma_frequency_eV": 2.18, "highest_plasma_frequency_eV": 2.48, "resistivity_times_mean_free_path_along_best_axis_1e-16_ohm_m2": 17.5, "resistivity_times_mean_free_path_along_worst_axis_1e-16_ohm_m2": 21.7}, "structure": {"cell": {"a": 4.937, "b": 7.052, "c": 6.985}, "sites": [["Ti", "4b", 0.25, 0.1297, 0], ["V", "4a", 0, 0, 0.3873], ["V", "4b", 0.25, 0.3827, 0.2502], ["Au", "4b", 0.25, 0.256, 0.6278]], "relaxed_in": "r²SCAN", "starting_structure": "a calculated one from the Open Quantum Materials Database"}, "ground_state": {"method": "r²SCAN", "program": "dft", "energy_above_hull_meV_per_atom": 14, "magnetic_order": "antiferromagnetic", "kind_of_order_is_decided_in_this_method": false}, "notes_on_the_results": {"notes": ["The plasma frequency is 2.48 eV along c, 2.26 along b and 2.18 along a, with a root mean square of 2.31. On their own k-mesh, these sums have 0.80 states per eV and atom at the Fermi level.", "The resistivity times λ is 17.5 × 10⁻¹⁶ Ω m² along c, 20.4 along b and 21.7 along a, with a harmonic mean of 19.7.", "The remaining notes are on the crystal's structure and ground state.", "The magnetic order is undecided, since the lowest states are too close to rank with confidence."]}, "run_times": {"this_property": ["r²SCAN single point with band energies, 6 runs (8 atoms, 700 k-points, spin-polarised): from 57 s (bands at 320 k-points) to 1.8 min (bands at 1,099 k-points) on 16 vCPUs (AMD EPYC), summing to 7.8 min.", "BoltzTraP2, band interpolation and Boltzmann transport, 3 runs (8 atoms, 12 bands): from 6 s (302 irreducible k-points) to 33 s (2,198 irreducible k-points) on 4 vCPUs (AMD EPYC), summing to 48 s.", "Together these used 2.1 vCPU-hours."]}}